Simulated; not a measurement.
{"formula": "OsNF3", "space_group": "Cmcm", "property": "Mössbauer parameters", "of": {"nucleus": "189Os"}, "method": {"name": "r²SCAN+rVV10", "program": "dft", "known_error": "These runs use the DFT code's usual PAW data, as the ground state did."}, "notes": ["The parameters are for atoms at rest. Velocities are for the γ ray of 36.2 keV. The coupling is eQVzz, for the ground level's tabulated quadrupole moment Q of +860 mb (Stone, IAEA, INDC(NDS)-0833, 2021).", "The hyperfine field rests on the calculated magnetic order, leaves out its orbital and dipolar parts, which can be as large, and isn't given as a value. It has hardly been tested at this nucleus, and may be several times off.", "The isomer shift is against a source of ¹⁸⁹Ir, from the density at the nucleus by a straight line that is fitted to the measured shifts of 5 sites. So few sites, none of them in an alloy, make the known error itself unsure, and three of them are complex ions, which we calculated in salts of our own choice. We haven't compared this nucleus's calculated couplings with measured ones.", "Spin–orbit coupling is left out, which can move the gradients at and beside Os. In our tests it moved some heavy elements' by next to nothing, and Bi's in Bi₂Se₃ by over half.", "The gradients are those of the magnetic state, whose order, uneven filling of the orbitals or slight distortion can give a site a gradient or an asymmetry that the structure's symmetry forbids.", "The gradient at Os depends on how its open d shell is filled, which spin–orbit coupling, left out here, can change. In our tests on four salts of Fe with nearly degenerate d orbitals, the splittings were mostly 1.6 to 3 times too large.", "The remaining notes are on the crystal's structure and ground state.", "r²SCAN+rVV10 can choose the wrong magnetic order, or give one to a crystal that really has none."], "caution": "The crystal's structure or ground state is in some doubt; see the notes after the results.", "values": {"sites": {"Os": {"isomer_shift_mm_per_s": -0.83, "quadrupole_coupling_mm_per_s": 17.48, "Vzz_1e21_V_per_m2": 24.5, "asymmetry": 0.04, "Vzz_axis": "at 79° to its shortest bond (to N)", "contact_hyperfine_field_T": null}}}, "structure": {"cell": {"a": 8.066, "b": 5.431, "c": 5.344}, "sites": [["Os", "4c", 0, 0.2126, 0.25], ["N", "4a", 0, 0, 0], ["F", "4b", 0, 0.5, 0], ["F", "8g", 0.2309, 0.2683, 0.25]], "relaxed_in": "r²SCAN+rVV10", "starting_structure": "a guess, made by putting other elements into another crystal's structure, and relaxing or resizing it with learned potentials"}, "ground_state": {"method": "r²SCAN+rVV10", "program": "dft", "energy_above_hull_meV_per_atom": 21, "magnetic_order": "antiferromagnetic", "kind_of_order_is_decided_in_this_method": false}, "notes_on_the_results": {"notes": ["At Os the calculation gives a contact hyperfine field of size 22.2 T.", "By Löwdin's projections in the DFT code, Os's d orbitals hold 5.69 electrons, and dxy + dx²−y² − (dxz + dyz)/2 − dz² is +0.21, with z along the axis of Vzz. These counts move charge from anions to cations, so they compare only between sites with like neighbours, and to about 0.03 electron. A positive imbalance makes Vzz more positive, but uneven p orbitals, which aren't counted, often outweigh it.", "The remaining notes are on the crystal's structure and ground state.", "The magnetic order is undecided, since the lowest states are too close to rank with confidence.", "In its magnetic order, a distortion shifts atoms by up to 0.02 Å, which is averaged out in the structure that is given.", "In r²SCAN+rVV10, a gap as narrow as this crystal's is often half the real one, or less.", "Spin–orbit coupling takes the ground state's largest spin moment from 0.28 to 0.16 μB."]}, "run_times": {"this_property": ["r²SCAN+rVV10 single point with electric field gradients (20 atoms, 360 k-points, spin-polarised): 53 s on 16 vCPUs (Intel Xeon).", "r²SCAN+rVV10 single point (20 atoms, 360 k-points, spin-polarised): 4.3 min on 16 vCPUs (Intel Xeon).", "Together these used 83 vCPU-minutes."]}}